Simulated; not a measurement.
{"formula": "Ba5P5Br3", "space_group": "C2/m", "property": "relaxed structure and formation energy", "method": {"name": "r²SCAN+rVV10", "program": "dft"}, "notes": ["The hull is built from a list of measured and predicted phases of these elements, in the same method. Most of those were relaxed by a learned potential and then loosely by DFT, which in a few left the potential's cell as it was.", "The states at the Fermi level are averaged over about 0.1 eV.", "A label such as Ba1 counts that element's sites, in the structure's order.", "The formation energy is relative to bcc Ba, black P (measured enthalpies usually start from red P or else from white P, which lies higher) and solid Br₂.", "Our list of phases has no other structure of this formula, so none was compared."], "structure": {"cell": {"a": 41.592, "b": 4.472, "c": 9.114, "beta": 90.14}, "sites": [["Ba", "4i", 0.0447, 0, 0.3434], ["Ba", "4i", 0.0573, 0, 0.8082], ["Ba", "4i", 0.2586, 0, 0.2363], ["Ba", "4i", 0.3439, 0, 0.9414], ["Ba", "4i", 0.3597, 0, 0.4229], ["P", "4i", 0.1293, 0, 0.8291], ["P", "4i", 0.1802, 0, 0.7825], ["P", "4i", 0.2095, 0, 0.9765], ["P", "4i", 0.4352, 0, 0.4356], ["P", "4i", 0.4863, 0, 0.3919], ["Br", "4i", 0.1269, 0, 0.3052], ["Br", "4i", 0.2892, 0, 0.6014], ["Br", "4i", 0.446, 0, 0.9255]], "relaxed_in": "r²SCAN+rVV10", "before_relaxation": {"source": "a guess, made by putting other elements into another crystal's structure, and relaxing or resizing it with learned potentials", "space_group": "C2/m", "cell": {"a": 41.587, "b": 4.521, "c": 9.161, "beta": 91.18}, "sites": [["Ba", "4i", 0.0446, 0, 0.3409], ["Ba", "4i", 0.0571, 0, 0.8068], ["Ba", "4i", 0.2582, 0, 0.239], ["Ba", "4i", 0.344, 0, 0.9502], ["Ba", "4i", 0.3602, 0, 0.4308], ["P", "4i", 0.1296, 0, 0.8189], ["P", "4i", 0.1805, 0, 0.7786], ["P", "4i", 0.2101, 0, 0.9732], ["P", "4i", 0.4355, 0, 0.4358], ["P", "4i", 0.4865, 0, 0.3925], ["Br", "4i", 0.1263, 0, 0.2987], ["Br", "4i", 0.2891, 0, 0.6034], ["Br", "4i", 0.446, 0, 0.9288]]}}, "values": {"formation_energy_eV_per_atom": -1.648, "energy_above_hull_meV_per_atom": 5, "cohesive_energy_eV_per_atom": 4.21, "band_gap_eV": 0.0, "states_at_fermi_level_per_eV_per_atom": 0.13, "unenhanced_sommerfeld_coefficient_mJ_per_K2_per_mol_of_atoms": 0.31, "density_g_per_cm3": 4.24, "volume_Å3_per_atom": 32.6, "magnetic_order": "none", "dimensions_of_bonding": 3, "is_polar": false, "nearest_neighbours_Å": {"P–P": 2.15, "Ba–P": 3.0, "Ba–Br": 3.3}, "neighbours": {"Ba1": "6 P (2 at 3.12, 2 at 3.33 and 2 at 3.53 Å) and 3 Br (2 at 3.34 and 1 at 3.44 Å)", "Ba2": "5 P (1 at 3.00, 2 at 3.17 and 2 at 3.40 Å) and 2 Br at 3.30 Å", "Ba3 and Ba5": "5 P at 3.12 to 3.39 Å and 3 Br at 3.34 to 3.56 Å", "Ba4": "6 P (2 at 3.24, 2 at 3.26 and 2 at 3.51 Å) and 4 Br (2 at 3.40, 1 at 3.84 and 1 at 4.25 Å)", "P1, P3 and P4": "1 P at 2.15 to 2.16 Å and 5 Ba at 3.00 to 3.26 Å", "P2 and P5": "2 P at 2.15 to 2.28 Å (109 to 113° apart) and 6 Ba at 3.33 to 3.53 Å", "Br1": "5 Ba (2 at 3.38, 2 at 3.40 and 1 at 3.44 Å)", "Br2": "5 Ba at 3.34 to 3.84 Å", "Br3": "5 Ba (2 at 3.30, 2 at 3.34 and 1 at 4.25 Å)"}, "lowest_mixture_of_other_formulas": [{"formula": "Ba3P3Br2", "space_group": "Pnma", "share_of_atoms": 0.879, "formation_energy_eV_per_atom": -1.684, "structure_is_by_analogy": true}, {"formula": "Ba3P4", "space_group": "Fdd2", "share_of_atoms": 0.077, "formation_energy_eV_per_atom": -1.186, "structure_is_from": "the Materials Project"}, {"formula": "Ba2PBr", "space_group": "R-3m", "share_of_atoms": 0.044, "formation_energy_eV_per_atom": -1.852, "structure_is_by_analogy": true}], "energy_above_that_mixture_meV_per_atom": 5}, "notes_on_the_results": {"notes": ["DFT reaches this structure both by itself and after a learned potential has taken the relaxation's first steps. No distortion of lower symmetry was looked for, except any that an order of spins or orbitals brings, so the crystal may be unstable against one.", "Through its 5 to 6 P and 2 to 4 Br, each Ba shares faces with 3 to 5 Ba, edges with 6 to 10 Ba, and corners with 3 to 6 Ba.", "The relaxed crystal is itself among the listed phases, one built by analogy with a form of Ba₅P₅I₃.", "No moments survive from a start with parallel spins."], "on_the_method": {"known_error": "On compounds with a large volume per atom in our tests, it missed measured formation enthalpies by 0.06 eV per atom and volumes by 1.7% on average. Its competing phases and elements may have used any of our builds. Put on one zero, their energies agreed within 0.13 meV per atom in nine of ten, but about one magnetic run in fifty ended in another state."}}, "run_times": {"relaxation_and_ground_state": ["The learned potential PET-MAD, first guess at the structure, which DFT may not use (26 atoms): 10 s on 4 vCPUs (AMD EPYC).", "r²SCAN+rVV10 single point, 5 runs (26 atoms): from 10 s (15 k-points, spin-polarised) to 38 s (144 k-points) on 16 vCPUs, summing to 2.0 min.", "r²SCAN+rVV10 relaxation, 2 runs (26 atoms): 24 s (36 k-points, 6 steps) and 50 s (64 k-points, 7 steps) on 16 vCPUs (Intel Xeon).", "r²SCAN+rVV10 single point with band energies (26 atoms, 75 k-points, bands at 111 k-points): 46 s on 16 vCPUs (AMD EPYC).", "Together these used 64 vCPU-minutes."]}}